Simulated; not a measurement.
{"step": "CH3CCHCCH* → CH3CCHC* + CH*", "face": "NiSi(111)", "about": "Part of a network of reactions for the thermal atomic layer deposition of NiSi on itself. The slab was cut from the crystal at rev-vdW-DF2's lattice (a = 5.156, b = 3.364, c = 5.600 Å), and is 8.2 Å thick, with its lowest 57% of atoms held and Ni and Si outermost. In rev-vdW-DF2 it had the lowest surface energy, by only 1 to 3%, of 39 endings of 9 low-index faces that aren't polar, each in its smallest cell, at chemical potentials midway between those of the film's equilibria with its two neighbouring solids. In rev-vdW-DF2's tests of this slab with Cl, CO and an adatom, a finer k-mesh than the energies' moved an energy of adsorption by up to 0.01 eV (0.8%), a wider cell (where the site was the same) by 0.009 eV (0.7%), and more held layers by 0.03 eV (2.3%), where the percentages are of those energies' mean size.", "method": "Plane-wave PAW DFT in our DFT code. rev-vdW-DF2 made the structures and vibrations, from starts that learned potentials proposed, and r²SCAN+rVV10, optB88-vdW and RPBE are single points on those structures. optB88-vdW is close kin to rev-vdW-DF2, so their agreement shows little, and RPBE has no dispersion, so it binds large fragments too weakly. A star marks what is adsorbed. Each fragment is alone in its cell on a clean face, where a film that grows is crowded and rough. Energies are electronic, with no zero-point energy unless they say so. The slab is Ni42Si48, with its lowest 51 atoms held, in a cell of 1.16 nm² by 25 Å, with a dipole correction. Its k-mesh is 2×2 shifted for structures and 3×3 shifted for energies, which are extrapolated from a Gaussian smearing of 0.2 eV. Each energy had a search for lower electronic states. rev-vdW-DF2's also tested for a magnet, and the other methods have spin only where it found one. Wavenumbers are with the slab held still, so by the reduced mass the stretch of a bond to one of its atoms is too low, by up to about half where that atom is much the lighter. Reactants and products are each at their lowest found, and apart, from runs that aren't among those timed here. Atoms count as bonded within 1.22 times the sum of their covalent radii plus 0.1 Å, and hollows of different stacking aren't told apart.", "search": "The learned potential PET-MAD began 18 scans and 40 guesses with the bonds half made, and refined the lowest, which it also tried at 24 other places. Another learned potential climbed from 32 copies of the lowest tops. DFT tried 2 of the lowest paths, and a lower one may exist. Moves between sites and conformers are taken to be faster than the step. One calculator jumped between all these structures, which is the likely cause of any warning on its trajectory's energy.", "known_errors": ["Against 15 barriers of small molecules on Ru, Rh, Ir and NiAl, derived from measurements (three are those of functionals that match molecular beams, one of them RPBE), the mean absolute error was 0.41 eV (46% of the mean size) in rev-vdW-DF2, 0.50 (55%) in r²SCAN+rVV10, 0.35 (39%) in optB88-vdW and 0.16 (18%) in RPBE. On average rev-vdW-DF2 put the 7 from the gas 0.56 eV (77%) too low, the 5 splittings on the surface 0.29 eV (31%) too low and the 3 recombinations 0.28 eV (22%) too high. In rev-vdW-DF2, 29 differences between them of over 0.2 eV (0.87 on average) were 58% off, and 86% had the right sign. So rev-vdW-DF2 missed our pass mark (0.2 eV and 25%, with differences under 50% off and 85% right in sign). RPBE met it. Trends between faces are barely tested. No measured case had a halogen, a precursor or a large ligand, or was on Mo or a silicide.", "A random 162 steps were searched again on PET-MAD alone, about three times as hard and from another seed. In rev-vdW-DF2 its top was over 0.1 eV lower (about 14% of a typical barrier) in 24, and that much higher in 11. Only 10 of the lower ones were converged saddles that lead to the products, and those were at most 0.5 eV lower.", "As a test of the program alone, VASP made r²SCAN+rVV10 single points on the same structures for 1099 steps of smaller fragments without spin. Its barriers differed from our DFT code's by a mean 0.004 eV (0.6% of their mean size), and by at most 0.03."], "outcome": "The top is a saddle that was converged on DFT's forces, with a negative curvature along its mode. DFT relaxations from its two sides gave the structures before and after it. Those could stop at 0.05 eV/Å, so either may be a shelf and no true minimum.", "top_above_the_reactants_eV": {"rev-vdW-DF2": 1.7, "r²SCAN+rVV10": 1.75, "optB88-vdW": 1.66, "RPBE": 1.58, "range": "0.17 eV, 10% of their mean size (0.09 eV without RPBE)"}, "reaction_energy_eV": {"rev-vdW-DF2": 0.33, "r²SCAN+rVV10": 0.28, "optB88-vdW": 0.3, "RPBE": 0.21, "range": "0.12 eV, 43% of their mean size (0.05 eV without RPBE)", "signs": "agree"}, "rates": {"about": "By transition-state theory, at kT/h over the highest in free energy of the top and the two sides, with no tunnelling, diffusion or count of equivalent paths. Where two fragments meet, a constant is per site, and is to be multiplied by both coverages. The adsorbate's atoms vibrate harmonically on a rigid slab, with imaginary modes and those under 50 cm⁻¹ raised to that, which understates the entropy of what is loosely bound.", "°C": [200, 300, 400], "forward": {"rev-vdW-DF2_zero_point_change_to_the_top_eV": -0.08, "rev-vdW-DF2_prefactor_over_the_top_at_300_°C_per_s": "1.4e+13", "log10_rate_constant_per_s": {"rev-vdW-DF2": [-4.2, -1.1, 1.1], "r²SCAN+rVV10": [-4.7, -1.6, 0.7], "optB88-vdW": [-3.8, -0.8, 1.3], "RPBE": [-2.9, 0.0, 2.0], "range": [1.8, 1.6, 1.3], "range_without_RPBE": [0.9, 0.8, 0.6]}}, "backward": {"rev-vdW-DF2_zero_point_change_to_the_top_eV": -0.02, "rev-vdW-DF2_prefactor_over_the_top_at_300_°C_per_s": "6.5e+12", "log10_rate_constant_per_s": {"rev-vdW-DF2": [-1.5, 1.0, 2.8], "r²SCAN+rVV10": [-2.6, 0.1, 2.0], "optB88-vdW": [-1.5, 1.1, 2.8], "RPBE": [-1.5, 1.0, 2.8], "range": [1.1, 1.0, 0.8], "range_without_RPBE": [1.1, 1.0, 0.8]}}}, "in_rev-vdW-DF2": {"apart": {"CH3CCHCCH*": "C to 2 Si; C to 1 Ni and 1 Si; C to 1 Ni; C to 1 Si", "CH*": "C to 1 Ni and 3 Si", "CH3CCHC*": "C to 1 Ni and 2 Si; C to 1 Si"}, "along_the_path": {"before": {"eV_against_the_top_on_the_structures_mesh": -1.27, "parting_C1–C3_Å": 1.5, "bonded": "C to 1 Ni and 2 Si; C to 2 Si; C to 1 Si"}, "top": {"eV_against_the_top_on_the_structures_mesh": 0.0, "parting_C1–C3_Å": 2.5, "bonded": "C to 1 Ni and 1 Si; C to 1 Ni and 2 Si; C to 1 Si"}, "after": {"eV_against_the_top_on_the_structures_mesh": -0.56, "parting_C1–C3_Å": 3.39, "bonded": "C to 2 Ni and 1 Si; C to 1 Ni and 2 Si; C to 1 Si"}}, "at_the_top": {"bonds_to_the_slab_Å": {"C1–Si(s)": [1.82], "C1–Ni(s)": [1.86], "C3–Si(s)": [1.87, 1.89], "C3–Ni(s)": [2.14], "C6–Si(s)": [1.87]}, "own_bonds_Å": {"C3–C4": 1.47, "C4–C6": 1.35, "C6–C7": 1.5}, "bader_charge_e": -3.01, "bader_charges_e": {"C1": -1.0, "C3": -1.45, "C4": -0.03, "C6": -0.69, "C7": 0.03}, "work_function_eV": {"clean": 4.92, "with_it": 4.47}, "d_band_centre_of_the_bonded_atoms_when_clean_eV": -2.04, "largest_move_of_a_slab_atom_Å": 0.6, "wavenumbers_cm-1": "190i 77 148 169 236 279 337 366 486 509 603 620 682 692 812 826 950 1010 1091 1108 1247 1356 1418 1427 1532 2921 2966 2966 2997 3053", "structure_Å": "C1 0.00 0.00 0.69; H2 0.03 -0.19 1.76; C3 0.94 -2.30 0.42; C4 1.07 -3.07 1.67; H5 0.66 -2.61 2.58; C6 1.67 -4.29 1.73; C7 1.83 -5.09 2.99; H8 1.42 -4.57 3.86; H9 2.89 -5.30 3.18; H10 1.33 -6.07 2.90; Ni(s) -1.50 -0.04 -0.42; Si(s) 0.92 1.11 -0.43; Ni(s) 1.46 -3.22 -1.45; Si(s) -0.69 -2.25 -0.51; Si(s) 2.51 -1.53 -0.29; Si(s) 2.28 -4.81 0.04"}}, "run_times": ["a search for a fragment's poses with the learned potential PET-MAD (100 atoms): 1,533 s on 16 vCPUs (AMD EPYC).", "a search for a step's saddles with the learned potential PET-MAD (100 atoms): 952 s on 16 vCPUs (AMD EPYC).", "rev-vdW-DF2 search for a saddle and its ends in our DFT code, with the learned potential PET-MAD choosing the steps, 2 runs (100 atoms): 468 to 627 s each on 16 vCPUs (AMD EPYC).", "rev-vdW-DF2 relaxation of a slab in our DFT code (90 atoms): 40 s on 16 vCPUs (AMD EPYC).", "rev-vdW-DF2 single point on a slab in our DFT code, with a search for lower electronic states, 3 runs (90 to 100 atoms): 27 to 255 s each on 16 vCPUs (AMD EPYC).", "r²SCAN+rVV10 single point on a slab in our DFT code, with a search for lower electronic states, 2 runs (90 to 100 atoms): 126 to 204 s each on 16 vCPUs (AMD EPYC).", "optB88-vdW single point on a slab in our DFT code, with a search for lower electronic states, 2 runs (90 to 100 atoms): 44 to 58 s each on 16 vCPUs (AMD EPYC).", "RPBE single point on a slab in our DFT code, with a search for lower electronic states, 2 runs (90 to 100 atoms): 29 to 66 s each on 16 vCPUs (AMD EPYC).", "searches for saddles and their ends with a learned potential, and not DFT (100 atoms): 20 s on one shared H100.", "rev-vdW-DF2 force constants of an adsorbate by finite differences in our DFT code, 2 runs (100 atoms): 425 to 440 s each on 16 vCPUs (AMD EPYC)."]}